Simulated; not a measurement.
{"material": "amorphous SiO₂/largely crystalline HfO₂ with an oxide layer of 75% Sm and 25% Rb", "family": "dipole layers between amorphous silica and largely crystalline hafnia", "design": {"dopant": "Rb", "codopant": "Sm", "share": 75}, "added_cations_1e14_per_cm2": {"Rb": 1.81, "Sm": 5.44}, "method": "Learned potentials made this structure. NEP89 quenched the two films, and PET-MAD relaxed them, and then, with every mass set to 25 u, melted the middle of the stack at 5000 K, held it at 3200 K for 4.5 ps, cooled it to 1400 K in 9 ps and then to 100 K, and relaxed it. r²SCAN in our DFT code at 500 eV (PAW, Γ point, dipole correction) then relaxed it for up to 12 steps, towards 0.12 eV/Å. Atoms tagged 0 stayed where the potentials put them, and those tagged 2 moved as one body. The undoped stacks' and crystalline oxides' values were calculated beforehand in our DFT code, with the same PAW files. A threshold shift is the vacuum step of a blank, which is the same stack with a layer of HfO₂, less this stack's. The learned potential is poor for open 4f shells, so it melted Y in place of Sm, and only the DFT relaxation tells the two apart. There Sm is trivalent, with its 4f electrons held in the core, so their levels are left out of the gap.", "check_against_measurements": "This method missed its check: for six elements, differences between mean shifts were 0.32 V off, where 0.25 was allowed and predicting no change gives 0.44. That supports a large change's direction, and not its size. The other quantities are unchecked. No measured shift was compared for Rb. No measured shift was compared for Sm.", "limits": "There is no silicon channel, gate metal or fixed charge, and the layer was put at the interface by hand. The potentials have no explicit long-range electrostatics. PET-MAD's energies favour large dipoles more than r²SCAN's do, so it probably exaggerates differences between layers. The slab's free faces can set its gap. The melt's height is fixed by an assumed volume for each oxide, which the added thickness mostly repeats.", "note": "This is one small glass. Its step scatters from glass to glass by 0.6 to 1.2 V, depending on the layer, so only the mean of many is a prediction. A state's shares are as our DFT code divides it among the atoms, and another division would give other shares.", "caution": "Some of these results are doubtful; see the notes after them.", "zero_of_the_shifts": "The blank only adds HfO₂ to HfO₂, which should shift nothing, yet its vacuum step lies 0.26 ± 0.05 V from that of the stack with no layer, for an unknown cause. So the zero of these shifts is unsure by about that much, and those from the blank were mostly more negative than the measured ones.", "threshold_shift_of_all_cells_V": {"mean": -0.799, "standard_error": 0.088, "cells": 126, "mean_from_the_stack_with_no_layer": -0.53}, "r2SCAN": {"vacuum_step_hafnia_less_silica_eV": -1.135, "slab_gap_eV": 4.133, "highest_filled_state_shares": {"O": 0.95, "Si": 0.01, "Hf": 0.03, "Sm": 0.01, "Rb": 0.0}, "lowest_empty_state_shares": {"O": 0.4, "Si": 0.0, "Hf": 0.6, "Sm": 0.0, "Rb": 0.0}, "threshold_shift_V": 0.108, "largest_force_left_eV_per_angstrom": 0.116, "dopants": {"Rb": {"effective_coordination_number": 5.18, "oxygen_bond_angstrom": 3.027, "share_of_its_oxygens_on_Si": 0.82, "share_of_its_oxygens_on_Hf": 0.18}, "Sm": {"effective_coordination_number": 5.12, "oxygen_bond_angstrom": 2.331, "share_of_its_oxygens_on_Si": 0.58, "share_of_its_oxygens_on_Hf": 0.54}}, "Si_O_Si_bridges": 41, "oxygens_on_one_Si": 14, "O_O_bonds": 0}, "structure_from_the_learned_potentials": {"cell_angstrom": [10.5, 10.5, 29.0], "elements": "O Si O Si O O O O O O Si O Si O O O O Si O Si O O O Si O O Si O O O O Si Si Si O O Si O Si O O O O O O O Si Si Si O Si O Si Si O Si O O O O Si O Si Si O O O O O O Si O O Hf O O O O O O O Hf O O Hf O O Hf Hf Hf Hf O O O O O Hf O O O O O Hf O Hf Hf Hf O Hf O Hf Hf O O O Hf O Hf Hf O O O O Hf O O O O O O Hf O O Hf O O Hf O O Hf Hf O O O O Sm O O O O O O Sm Sm O Sm Rb Rb Sm Sm O O", "tags": "100011000101101101011011100110011111000111001110001001111000010000000100112112122211122211122211212112212121122112112112212212222112221121122211111111111111111111", "positions_angstrom": [[1.239, 6.355, 16.017], [8.499, 0.38, 6.309], [6.005, 5.307, 7.901], [9.253, 5.872, 6.844], [8.698, 2.506, 10.951], [7.071, 3.992, 9.738], [2.183, 1.842, 8.09], [8.112, 10.235, 7.752], [0.698, 2.908, 6.169], [6.407, 9.054, 9.346], [9.8, 2.844, 7.016], [0.023, 7.857, 10.131], [0.975, 1.582, 9.236], [5.594, 0.103, 7.283], [6.488, 6.094, 14.095], [1.319, 9.231, 12.058], [1.512, 9.627, 7.758], [7.342, 8.932, 10.675], [10.091, 1.973, 8.353], [9.295, 6.842, 9.753], [0.981, 7.064, 13.492], [7.318, 10.379, 5.297], [6.718, 1.157, 9.51], [1.904, 6.19, 14.521], [8.396, 10.201, 10.756], [7.854, 5.862, 6.012], [1.434, 7.113, 5.995], [7.743, 10.254, 20.294], [2.505, 8.517, 9.767], [1.994, 0.681, 5.729], [9.397, 4.352, 7.383], [0.734, 8.692, 13.511], [2.946, 3.524, 14.158], [7.42, 4.744, 13.968], [3.862, 3.823, 12.87], [4.266, 0.542, 12.091], [5.011, 2.874, 6.094], [5.503, 6.865, 5.794], [4.252, 7.87, 5.802], [8.043, 7.488, 10.612], [3.435, 6.637, 14.529], [0.72, 0.067, 9.888], [9.069, 6.907, 8.107], [4.816, 9.271, 5.086], [3.666, 3.792, 15.652], [5.545, 10.118, 14.119], [8.226, 4.122, 10.841], [2.5, 8.381, 8.15], [2.096, 2.129, 6.485], [8.59, 2.023, 6.287], [5.716, 10.484, 12.593], [5.71, 4.23, 5.513], [5.738, 3.947, 8.777], [1.082, 9.086, 10.456], [9.297, 5.28, 10.314], [7.708, 1.208, 10.818], [1.684, 4.599, 14.177], [1.685, 7.072, 7.614], [0.053, 6.23, 5.876], [9.991, 10.393, 6.003], [1.025, 9.971, 6.228], [4.518, 3.842, 9.808], [6.66, 10.376, 8.464], [6.28, 5.552, 6.3], [3.852, 8.416, 7.268], [5.303, 1.534, 5.212], [3.381, 3.003, 6.06], [5.571, 2.79, 7.639], [1.128, 8.597, 5.4], [1.612, 9.339, 14.745], [5.718, 0.02, 5.659], [2.946, 6.941, 5.309], [3.095, 2.86, 18.6], [8.171, 8.644, 17.578], [6.332, 9.243, 22.094], [8.845, 5.336, 14.643], [3.22, 5.972, 17.87], [6.329, 3.996, 22.096], [0.486, 2.067, 19.199], [8.082, 3.67, 23.907], [8.081, 8.922, 23.907], [4.579, 5.111, 22.389], [4.339, 1.167, 16.163], [1.009, 10.377, 20.314], [9.593, 3.68, 18.988], [9.83, 9.244, 22.091], [1.088, 1.228, 23.854], [8.08, 10.359, 22.381], [6.409, 5.154, 19.189], [2.395, 1.233, 19.59], [2.564, 4.192, 17.318], [9.833, 1.27, 21.9], [4.582, 1.228, 23.854], [2.828, 3.997, 22.096], [6.254, 9.231, 18.279], [8.54, 3.969, 17.346], [4.582, 10.358, 22.382], [4.603, 0.483, 19.86], [1.078, 3.668, 23.914], [9.424, 8.632, 19.298], [9.179, 10.366, 17.544], [6.331, 6.52, 21.904], [2.83, 7.774, 23.486], [1.234, 5.416, 20.296], [2.83, 2.521, 23.481], [4.625, 10.373, 17.633], [9.831, 2.524, 23.482], [9.359, 7.455, 16.395], [9.679, 0.358, 19.43], [1.076, 8.921, 23.908], [1.08, 5.109, 22.389], [10.364, 7.004, 19.872], [6.318, 1.124, 17.726], [2.833, 1.274, 21.894], [8.467, 2.064, 19.485], [3.062, 6.556, 19.794], [4.576, 3.668, 23.91], [6.277, 8.438, 20.057], [6.5, 1.493, 19.654], [9.834, 3.993, 22.095], [8.073, 1.231, 23.851], [1.543, 7.778, 19.095], [1.087, 6.481, 23.858], [1.079, 10.36, 22.381], [9.673, 9.015, 13.635], [2.835, 6.524, 21.902], [2.829, 9.249, 22.099], [9.83, 6.52, 21.904], [8.082, 6.48, 23.86], [6.922, 8.187, 15.981], [9.812, 5.414, 16.484], [6.329, 1.271, 21.895], [4.582, 8.918, 23.907], [6.331, 7.772, 23.486], [4.393, 8.06, 19.974], [8.184, 4.75, 20.223], [9.831, 7.776, 23.483], [4.681, 5.336, 20.258], [9.817, 5.842, 18.462], [6.328, 2.523, 23.479], [8.082, 5.11, 22.387], [4.581, 6.478, 23.864], [3.942, 8.761, 16.538], [2.578, 10.454, 18.071], [6.814, 1.158, 12.176], [1.853, 8.474, 16.993], [7.262, 7.075, 19.07], [5.876, 5.227, 17.243], [5.969, 3.25, 19.035], [6.328, 9.052, 11.935], [1.489, 2.429, 10.492], [7.742, 4.522, 12.341], [3.467, 0.182, 14.47], [5.875, 2.975, 16.586], [0.622, 3.987, 17.224], [8.225, 7.603, 14.439], [9.914, 1.662, 13.808], [4.648, 6.31, 11.812], [3.518, 2.511, 11.205], [5.138, 6.858, 15.931], [6.92, 3.439, 14.721], [2.364, 2.023, 14.013]]}, "structure_after_r2SCAN": {"cell_angstrom": [10.5, 10.5, 29.0], "elements": "O Si O Si O O O O O O Si O Si O O O O Si O Si O O O Si O O Si O O O O Si Si Si O O Si O Si O O O O O O O Si Si Si O Si O Si Si O Si O O O O Si O Si Si O O O O O O Si O O Hf O O O O O O O Hf O O Hf O O Hf Hf Hf Hf O O O O O Hf O O O O O Hf O Hf Hf Hf O Hf O Hf Hf O O O Hf O Hf Hf O O O O Hf O O O O O O Hf O O Hf O O Hf O O Hf Hf O O O O Sm O O O O O O Sm Sm O Sm Rb Rb Sm Sm O O", "tags": "100011000101101101011011100110011111000111001110001001111000010000000100112112122211122211122211212112212121122112112112212212222112221121122211111111111111111111", "positions_angstrom": [[0.884, 6.101, 15.637], [8.499, 0.38, 6.309], [6.005, 5.307, 7.901], [9.253, 5.872, 6.844], [8.713, 2.503, 10.913], [7.154, 3.896, 9.559], [2.183, 1.842, 8.09], [8.112, 10.235, 7.752], [0.698, 2.908, 6.169], [6.41, 9.046, 9.355], [9.8, 2.844, 7.016], [0.038, 7.861, 10.088], [0.961, 1.621, 9.228], [5.594, 0.103, 7.283], [6.109, 6.114, 13.7], [1.277, 9.256, 12.014], [1.512, 9.627, 7.758], [7.388, 8.936, 10.656], [10.091, 1.973, 8.353], [9.314, 6.83, 9.742], [0.326, 7.211, 13.356], [7.318, 10.379, 5.297], [6.706, 1.144, 9.517], [1.45, 6.255, 14.096], [8.428, 10.201, 10.67], [7.854, 5.862, 6.012], [1.434, 7.113, 5.995], [7.309, 10.35, 19.924], [2.511, 8.525, 9.764], [1.994, 0.681, 5.729], [9.397, 4.352, 7.383], [0.361, 8.878, 13.338], [2.728, 3.723, 13.736], [7.048, 4.774, 13.661], [3.838, 4.089, 12.646], [4.31, 0.398, 11.874], [5.011, 2.874, 6.094], [5.503, 6.865, 5.794], [4.252, 7.87, 5.802], [8.081, 7.485, 10.625], [2.896, 6.933, 14.134], [0.748, 0.099, 9.864], [9.069, 6.907, 8.107], [4.816, 9.271, 5.086], [3.192, 4.011, 15.319], [5.442, 10.198, 14.07], [8.224, 4.088, 10.723], [2.5, 8.381, 8.15], [2.096, 2.129, 6.485], [8.59, 2.023, 6.287], [5.726, 10.467, 12.545], [5.71, 4.23, 5.513], [5.738, 3.947, 8.777], [1.07, 9.112, 10.41], [9.314, 5.268, 10.275], [7.742, 1.2, 10.799], [1.429, 4.732, 13.514], [1.685, 7.072, 7.614], [0.053, 6.23, 5.876], [9.991, 10.393, 6.003], [1.025, 9.971, 6.228], [4.529, 3.963, 9.792], [6.66, 10.376, 8.464], [6.28, 5.552, 6.3], [3.852, 8.416, 7.268], [5.303, 1.534, 5.212], [3.381, 3.003, 6.06], [5.571, 2.79, 7.639], [1.128, 8.597, 5.4], [1.173, 9.469, 14.609], [5.718, 0.02, 5.659], [2.946, 6.941, 5.309], [2.637, 3.014, 18.207], [7.842, 8.686, 17.188], [5.885, 9.328, 21.734], [8.45, 5.368, 14.366], [2.721, 6.23, 17.497], [5.882, 4.081, 21.736], [0.047, 2.13, 18.804], [7.635, 3.755, 23.547], [7.634, 9.006, 23.547], [4.132, 5.195, 22.029], [3.895, 1.305, 15.857], [0.572, 10.492, 19.96], [9.161, 3.77, 18.644], [9.383, 9.329, 21.731], [0.641, 1.313, 23.494], [7.633, 10.444, 22.021], [5.959, 5.328, 18.924], [1.928, 1.357, 19.213], [2.072, 4.404, 16.965], [9.386, 1.354, 21.54], [4.135, 1.313, 23.494], [2.381, 4.082, 21.736], [5.881, 9.288, 17.782], [8.106, 4.02, 17.0], [4.135, 10.443, 22.022], [4.283, 0.472, 19.561], [0.632, 3.753, 23.554], [9.048, 8.764, 18.916], [8.728, 10.483, 17.152], [5.884, 6.605, 21.544], [2.383, 7.859, 23.126], [0.746, 5.477, 19.921], [2.383, 2.606, 23.121], [4.23, 10.494, 17.294], [9.384, 2.608, 23.122], [9.176, 7.592, 16.017], [9.245, 0.44, 19.067], [0.629, 9.006, 23.548], [0.634, 5.194, 22.029], [9.875, 7.086, 19.548], [5.902, 1.242, 17.449], [2.386, 1.359, 21.534], [8.054, 2.158, 19.163], [2.614, 6.69, 19.473], [4.129, 3.753, 23.55], [5.831, 8.66, 19.627], [6.086, 1.649, 19.36], [9.387, 4.078, 21.735], [7.626, 1.316, 23.491], [1.072, 7.891, 18.886], [0.64, 6.566, 23.498], [0.632, 10.445, 22.021], [9.339, 9.341, 13.283], [2.388, 6.609, 21.542], [2.382, 9.333, 21.739], [9.383, 6.605, 21.544], [7.635, 6.565, 23.5], [6.696, 8.155, 15.577], [9.396, 5.502, 16.164], [5.882, 1.356, 21.535], [4.135, 9.003, 23.547], [5.884, 7.857, 23.126], [3.963, 8.157, 19.536], [7.757, 4.877, 19.885], [9.384, 7.861, 23.123], [4.184, 5.419, 19.91], [9.316, 5.973, 18.103], [5.882, 2.608, 23.119], [7.636, 5.195, 22.027], [4.134, 6.562, 23.504], [3.6, 8.947, 16.117], [2.199, 10.536, 17.776], [6.847, 1.124, 12.162], [1.489, 8.424, 16.686], [6.885, 7.238, 18.811], [5.435, 5.42, 16.996], [5.573, 3.41, 18.756], [6.444, 9.018, 11.985], [1.42, 2.54, 10.428], [7.514, 4.54, 12.096], [3.177, 0.162, 14.124], [5.407, 3.13, 16.315], [0.15, 4.052, 16.984], [7.972, 7.668, 13.911], [8.743, 1.451, 14.7], [4.364, 6.449, 11.382], [3.5, 2.484, 11.138], [4.77, 6.983, 15.516], [6.538, 3.472, 14.411], [2.364, 2.175, 13.441]]}, "notes_on_the_results": {"known_limit": "Where our DFT code holds a lanthanide's 4f shell in the core, it uses pslibrary's PAW files with an added f projector. That projector was set by agreement with VASP, so a repeat in VASP isn't wholly independent. "}, "run_times": ["melt and quench of 2 cells with the learned potential PET-MAD, 64 runs (162 atoms): 2,104 to 6,999 s each on 4 vCPUs (AMD EPYC, Intel Xeon).", "r²SCAN relaxation in our DFT code, 127 runs (162 atoms): 196 to 1,359 s each on 16 vCPUs (AMD EPYC, Intel Xeon).", "HSE06 single point in our DFT code, 4 runs (162 atoms): 490 to 1,117 s each on 16 vCPUs (AMD EPYC, Intel Xeon)."]}